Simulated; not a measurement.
{"series": "The ions of FeClₙ(CO), in the gas", "what_changes": "the number of Cl ligands, n", "about": "These values are gathered from the members' own records, and the series may have further members that aren't given here. A pair of members is compared in the methods that have both. The methods disagree on it if two put it in opposite orders, each by more than any stated margin, and it's otherwise too close to tell if one is within that margin. Signs are counted likewise. A percentage is null where the mean size is within the margin. Agreement between methods doesn't show that they're right.", "quantities": [{"quantity": "the vertical ionisation energy, in eV", "methods_and_checks": ["Single points in PySCF, in a triple-zeta basis with diffuse functions (quadruple zeta for CCSD(T)), on ωB97X-D3(BJ) structures, with a shared spin–orbit shift and, unless the value is vertical, zero-point energy. A member may never have been made. The check that follows covers only the members that are marked as within it. On 24 measured vertical ionisation energies of transition metals' compounds (d⁰ and d¹⁰ halides and oxides, metallocenes and two carbonyls), ωB97M-V is off by a mean of 0.22 eV (2.3%), which passes the limit of 5% that was set beforehand, as do its trends."], "members": [{"member": "Fe(CO)", "note": "The methods disagree on the spin of Fe(CO): in CCSD(T) the triplet, at the anion's structure, is 0.06 eV below the relaxed quintet that is given, in electronic energy. The methods disagree on the spin of Fe(CO): the triplet is lower in ωB97M-V, by up to 0.18 eV. The relaxed Fe(CO) is taken as the quintet in every method.", "ωB97M-V": 6.32, "PBE0-D3(BJ)": 6.69, "r²SCAN-D4": 6.99, "B2GP-PLYP-D3(BJ)": 6.58, "CCSD(T)": 6.65}, {"member": "FeCl(CO)", "note": "In B2GP-PLYP-D3(BJ), FeCl(CO)⁺ at the neutral's structure slid away from the electronic state that it started in. In the reference determinant of B2GP-PLYP-D3(BJ), FeCl(CO) is a mixture of spins (⟨S²⟩ is 4.22, against 3.75 for a pure quartet), which makes B2GP-PLYP-D3(BJ) less sure.", "ωB97M-V": 8.79, "PBE0-D3(BJ)": 8.8, "r²SCAN-D4": 8.94, "B2GP-PLYP-D3(BJ)": 8.58, "CCSD(T)": 8.79}, {"member": "FeCl2(CO)", "ωB97M-V": 9.89, "PBE0-D3(BJ)": 9.6, "r²SCAN-D4": 9.3, "B2GP-PLYP-D3(BJ)": 9.75, "CCSD(T)": 9.59}], "agreement": {"margin": 0.05, "all methods": {"on_each_member's_sign": {"agree": 3, "disagree": 0}, "on_each_pair's_order": {"agree": 3, "disagree": 0}}, "PBE0-D3(BJ) against ωB97M-V": {"on_each_member's_sign": {"agree": 3, "disagree": 0}, "on_each_pair's_order": {"agree": 3, "disagree": 0}, "mean_difference": 0.03, "mean_absolute_difference_as_percent_of_the_mean_size": 2.7, "mean_absolute_difference_in_changes_between_members_as_percent_of_their_mean_size": 18.5}, "r²SCAN-D4 against ωB97M-V": {"on_each_member's_sign": {"agree": 3, "disagree": 0}, "on_each_pair's_order": {"agree": 3, "disagree": 0}, "mean_difference": 0.0767, "mean_absolute_difference_as_percent_of_the_mean_size": 5.6, "mean_absolute_difference_in_changes_between_members_as_percent_of_their_mean_size": 35.3}, "B2GP-PLYP-D3(BJ) against ωB97M-V": {"on_each_member's_sign": {"agree": 3, "disagree": 0}, "on_each_pair's_order": {"agree": 3, "disagree": 0}, "mean_difference": -0.03, "mean_absolute_difference_as_percent_of_the_mean_size": 2.4, "mean_absolute_difference_in_changes_between_members_as_percent_of_their_mean_size": 13.2}, "CCSD(T) against ωB97M-V": {"on_each_member's_sign": {"agree": 3, "disagree": 0}, "on_each_pair's_order": {"agree": 3, "disagree": 0}, "mean_difference": 0.01, "mean_absolute_difference_as_percent_of_the_mean_size": 2.5, "mean_absolute_difference_in_changes_between_members_as_percent_of_their_mean_size": 17.6}}}, {"quantity": "the adiabatic ionisation energy, in eV", "methods_and_checks": ["Single points in PySCF, in a triple-zeta basis with diffuse functions (quadruple zeta for CCSD(T)), on ωB97X-D3(BJ) structures, with a shared spin–orbit shift and, unless the value is vertical, zero-point energy. A member may never have been made. Each ion has the lowest form that any start reached. Other isomers weren't searched for, and may lie lower. The check that follows covers only the members that are marked as within it. On 23 measured adiabatic ionisation energies of transition metals' compounds (small oxides, carbonyls, Cp compounds and three monofluorides), ωB97M-V is off by a mean of 0.22 eV (2.9%), which passes the limit of 5% that was set beforehand, as do its trends."], "members": [{"member": "Fe(CO)", "note": "It's within the check. The methods disagree on the spin of Fe(CO): in CCSD(T) the triplet, at the anion's structure, is 0.06 eV below the relaxed quintet that is given, in electronic energy. The methods disagree on the spin of Fe(CO): the triplet is lower in ωB97M-V, by up to 0.18 eV. The relaxed Fe(CO) is taken as the quintet in every method. ωB97M-V is 0.40 eV from CCSD(T) for this value, so the main value is unsure.", "ωB97M-V": 6.3, "PBE0-D3(BJ)": 6.71, "r²SCAN-D4": 7.06, "B2GP-PLYP-D3(BJ)": 6.6, "CCSD(T)": 6.7}, {"member": "FeCl(CO)", "note": "In the reference determinant of B2GP-PLYP-D3(BJ), FeCl(CO) is a mixture of spins (⟨S²⟩ is 4.22, against 3.75 for a pure quartet), which makes B2GP-PLYP-D3(BJ) less sure.", "ωB97M-V": 8.01, "PBE0-D3(BJ)": 8.21, "r²SCAN-D4": 8.58, "B2GP-PLYP-D3(BJ)": 7.85, "CCSD(T)": 8.1}, {"member": "FeCl2(CO)", "ωB97M-V": 9.66, "PBE0-D3(BJ)": 9.41, "r²SCAN-D4": 9.11, "B2GP-PLYP-D3(BJ)": 9.53, "CCSD(T)": 9.38}], "agreement": {"margin": 0.05, "all methods": {"on_each_member's_sign": {"agree": 3, "disagree": 0}, "on_each_pair's_order": {"agree": 3, "disagree": 0}}, "PBE0-D3(BJ) against ωB97M-V": {"on_each_member's_sign": {"agree": 3, "disagree": 0}, "on_each_pair's_order": {"agree": 3, "disagree": 0}, "mean_difference": 0.12, "mean_absolute_difference_as_percent_of_the_mean_size": 3.6, "mean_absolute_difference_in_changes_between_members_as_percent_of_their_mean_size": 19.6}, "r²SCAN-D4 against ωB97M-V": {"on_each_member's_sign": {"agree": 3, "disagree": 0}, "on_each_pair's_order": {"agree": 3, "disagree": 0}, "mean_difference": 0.26, "mean_absolute_difference_as_percent_of_the_mean_size": 7.8, "mean_absolute_difference_in_changes_between_members_as_percent_of_their_mean_size": 39.0}, "B2GP-PLYP-D3(BJ) against ωB97M-V": {"on_each_member's_sign": {"agree": 3, "disagree": 0}, "on_each_pair's_order": {"agree": 3, "disagree": 0}, "mean_difference": 0.00333, "mean_absolute_difference_as_percent_of_the_mean_size": 2.5, "mean_absolute_difference_in_changes_between_members_as_percent_of_their_mean_size": 13.7}, "CCSD(T) against ωB97M-V": {"on_each_member's_sign": {"agree": 3, "disagree": 0}, "on_each_pair's_order": {"agree": 3, "disagree": 0}, "mean_difference": 0.07, "mean_absolute_difference_as_percent_of_the_mean_size": 3.2, "mean_absolute_difference_in_changes_between_members_as_percent_of_their_mean_size": 20.2}}}, {"quantity": "the adiabatic electron affinity, in eV", "methods_and_checks": ["Single points in PySCF, in a triple-zeta basis with diffuse functions (quadruple zeta for CCSD(T)), on ωB97X-D3(BJ) structures, with a shared spin–orbit shift and, unless the value is vertical, zero-point energy. A member may never have been made. Each ion has the lowest form that any start reached. Other isomers weren't searched for, and may lie lower. The check that follows covers only the members that are marked as within it. On 36 measured adiabatic electron affinities of transition metals' compounds (mostly oxides and carbonyls, with only two halides), ωB97M-V is off by a mean of 0.20 eV (9.8%), which passes the limit of 12% that was set beforehand, as do its trends."], "members": [{"member": "Fe(CO)", "note": "The methods disagree on the spin of Fe(CO): in CCSD(T) the triplet, at the anion's structure, is 0.06 eV below the relaxed quintet that is given, in electronic energy. The methods disagree on the spin of Fe(CO): the triplet is lower in ωB97M-V, by up to 0.18 eV. The relaxed Fe(CO) is taken as the quintet in every method. In ωB97M-V the neutral is 0.14 eV lower at the anion's structure than at its own, so it has a lower form. Its own record has more doubts.", "ωB97M-V": 0.97, "PBE0-D3(BJ)": 0.84, "r²SCAN-D4": 0.89, "B2GP-PLYP-D3(BJ)": 0.72, "CCSD(T)": 1.2}, {"member": "FeCl(CO)", "note": "In B2GP-PLYP-D3(BJ) the adiabatic affinity is above the vertical detachment energy, by up to 0.35 eV in electronic energy, which a method's own lowest structures and states couldn't give. These are single points on ωB97X-D3(BJ)'s, so at least one of the two values is poor there. In the reference determinant of B2GP-PLYP-D3(BJ), FeCl(CO) is a mixture of spins (⟨S²⟩ is 4.22, against 3.75 for a pure quartet), which makes B2GP-PLYP-D3(BJ) less sure. Its own record has more doubts.", "ωB97M-V": 1.42, "PBE0-D3(BJ)": 1.36, "r²SCAN-D4": 1.46, "B2GP-PLYP-D3(BJ)": 1.49, "CCSD(T)": 1.66}, {"member": "FeCl2(CO)", "note": "In the reference determinant of CCSD(T), FeCl2(CO)⁻ is a mixture of spins (⟨S²⟩ is 4.19, against 3.75 for a pure quartet), which makes CCSD(T) and B2GP-PLYP-D3(BJ) less sure.", "ωB97M-V": 2.25, "PBE0-D3(BJ)": 2.44, "r²SCAN-D4": 2.79, "B2GP-PLYP-D3(BJ)": 1.99, "CCSD(T)": 2.38}], "agreement": {"margin": 0.05, "all methods": {"on_each_member's_sign": {"agree": 3, "disagree": 0}, "on_each_pair's_order": {"agree": 3, "disagree": 0}}, "PBE0-D3(BJ) against ωB97M-V": {"on_each_member's_sign": {"agree": 3, "disagree": 0}, "on_each_pair's_order": {"agree": 3, "disagree": 0}, "mean_difference": 0.0, "mean_absolute_difference_as_percent_of_the_mean_size": 8.2, "mean_absolute_difference_in_changes_between_members_as_percent_of_their_mean_size": 25.0}, "r²SCAN-D4 against ωB97M-V": {"on_each_member's_sign": {"agree": 3, "disagree": 0}, "on_each_pair's_order": {"agree": 3, "disagree": 0}, "mean_difference": 0.167, "mean_absolute_difference_as_percent_of_the_mean_size": 14.2, "mean_absolute_difference_in_changes_between_members_as_percent_of_their_mean_size": 48.4}, "B2GP-PLYP-D3(BJ) against ωB97M-V": {"on_each_member's_sign": {"agree": 3, "disagree": 0}, "on_each_pair's_order": {"agree": 3, "disagree": 0}, "mean_difference": -0.147, "mean_absolute_difference_as_percent_of_the_mean_size": 12.5, "mean_absolute_difference_in_changes_between_members_as_percent_of_their_mean_size": 25.8}, "CCSD(T) against ωB97M-V": {"on_each_member's_sign": {"agree": 3, "disagree": 0}, "on_each_pair's_order": {"agree": 3, "disagree": 0}, "mean_difference": 0.2, "mean_absolute_difference_as_percent_of_the_mean_size": 12.9, "mean_absolute_difference_in_changes_between_members_as_percent_of_their_mean_size": 8.6}}}, {"quantity": "the peak of the total cross section for ionisation by electrons, in Å²", "methods_and_checks": ["The binary-encounter-Bethe (BEB) model, on PySCF's Hartree–Fock orbitals with its threshold moved to DFT's ionisation energy, or on G₀W₀'s levels from ωB97X-D3(BJ). Both have core potentials beyond Ne. On 1 measured peak cross section of a transition metal's compound, BEB on Hartree–Fock's levels is off by 0.30 Å² (2.0%), but that is too few to judge."], "members": [{"member": "Fe(CO)", "note": "The methods disagree on the spin of Fe(CO): in CCSD(T) the triplet, at the anion's structure, is 0.06 eV below the relaxed quintet that is given, in electronic energy. The methods disagree on the spin of Fe(CO): the triplet is lower in ωB97M-V, by up to 0.18 eV. The relaxed Fe(CO) is taken as the quintet in every method.", "BEB on Hartree–Fock's levels": 6.71, "BEB on G₀W₀'s levels": 7.75}, {"member": "FeCl(CO)", "note": "In the reference determinant of B2GP-PLYP-D3(BJ), FeCl(CO) is a mixture of spins (⟨S²⟩ is 4.22, against 3.75 for a pure quartet), which makes B2GP-PLYP-D3(BJ) less sure.", "BEB on Hartree–Fock's levels": 8.78, "BEB on G₀W₀'s levels": 10.2}, {"member": "FeCl2(CO)", "BEB on Hartree–Fock's levels": 11.5, "BEB on G₀W₀'s levels": 12.9}], "agreement": {"BEB on G₀W₀'s levels against BEB on Hartree–Fock's levels": {"on_each_member's_sign": {"agree": 3, "disagree": 0}, "on_each_pair's_order": {"agree": 3, "disagree": 0}, "mean_difference": 1.29, "mean_absolute_difference_as_percent_of_the_mean_size": 14.3, "mean_absolute_difference_in_changes_between_members_as_percent_of_their_mean_size": 7.9}}}, {"quantity": "the mean static electronic polarisability, in Å³", "methods_and_checks": ["ωB97M-V without its VV10 term, in PySCF, with all electrons in x2c-TZVPPall and diffuse functions. The polarisability is the electronic part alone, from the dipole in small static fields. The check that follows covers only the members that are marked as within it. On 16 measured polarisabilities (of hydrides, halides, three metallocenes and OsO4), ωB97M-V is off by a mean of 0.31 Å³ (3.6%), which passes the limit of 6% that was set beforehand, as do its trends."], "members": [{"member": "Fe(CO)", "note": "The methods disagree on the spin of Fe(CO): in CCSD(T) the triplet, at the anion's structure, is 0.06 eV below the relaxed quintet that is given, in electronic energy. The methods disagree on the spin of Fe(CO): the triplet is lower in ωB97M-V, by up to 0.18 eV. The relaxed Fe(CO) is taken as the quintet in every method.", "ωB97M-V": 11.9}, {"member": "FeCl(CO)", "note": "In the reference determinant of B2GP-PLYP-D3(BJ), FeCl(CO) is a mixture of spins (⟨S²⟩ is 4.22, against 3.75 for a pure quartet), which makes B2GP-PLYP-D3(BJ) less sure.", "ωB97M-V": 9.75}, {"member": "FeCl2(CO)", "ωB97M-V": 10.4}]}]}